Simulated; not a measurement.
{"formula": "Bi2TeS2", "space_group": "R3m", "property": "point defect", "of": {"defect": "S on Te's site"}, "method": {"name": "DD-RSH-CAM supercell at one k-point, with the atoms held where r²SCAN+rVV10 left them after a search in PBEsol, and corrected for its size", "program": "VASP 6.6.1, with our DFT code for the band gap and the permittivities, our DFT code for the step to the valence-band top, and pydefect 0.10.1 for the correction", "known_error": "This sort of defect wasn't checked systematically, but donors' levels deeper than 0.1 eV were 0.4 eV from measured ones on average, and anion vacancies' 0.2 eV. Any check of this hybrid's levels against measurement, here or in the notes, used r²SCAN's step from the supercell's highest filled level to the valence-band top. None was repeated with the hybrid's own step, which is used here. That step is calculated in our DFT code, and is taken to be the same in VASP."}, "notes": ["Charges from +2 to −2 were calculated, in a supercell of 50 atoms whose images lie 10.9 Å apart. There, at one mean-value k-point, away from Γ, VASP relaxed 17 defect structures with PBEsol, and then, with r²SCAN+rVV10, the best at each charge that the defect held. A relaxation stops, often at its first step in the second functional, once it is predicted to gain under 4 meV more in the first or 8 meV in the second, and that gain is counted. One that runs out of steps may have up to 50 meV left. The size correction (after Kumagai and Oba) uses a static permittivity of 14 to 89 by axis.", "An electron that might trap itself beside it wasn't sought. Only the nearest neighbours are listed, so longer bonds may be left out.", "The remaining notes are on the crystal's structure and ground state.", "The ground state's two gaps alone don't show whether spin–orbit coupling has inverted the bands.", "Without spin–orbit coupling, the gap in r²SCAN+rVV10 of a compound of Pb, Bi or Po can be far wider than the real one, as it is in PbTe and Bi₂Te₃.", "With spin–orbit coupling a gap in r²SCAN+rVV10 is usually too narrow, unless the bands are inverted, so it needn't be nearer the real one than the gap without."], "caution": "Some of these results are doubtful; see the notes after them.", "values": {"host_band_gap_eV": 1.08, "stable_charges": [2, 0], "further_charges_may_be_stable": true, "transition_levels": [{"charges": "+2/0", "above_valence_band_eV": null, "below_conduction_band_eV": null}]}, "structure": {"cell": {"a": 4.135, "c": 29.173}, "sites": [["Bi", "3a", 0, 0, 0], ["Bi", "3a", 0, 0, 0.2097], ["Te", "3a", 0, 0, 0.3957], ["S", "3a", 0, 0, 0.6035], ["S", "3a", 0, 0, 0.829]], "relaxed_in": "r²SCAN+rVV10", "starting_structure": "a calculated one, made by putting other elements into a structure from the Materials Project or the Crystallography Open Database and relaxing it with the learned potential PET-OMat"}, "ground_state": {"method": "r²SCAN+rVV10", "program": "our DFT code", "energy_above_hull_meV_per_atom": 21, "magnetic_order": "none"}, "notes_on_the_results": {"notes": ["VASP then ran DD-RSH-CAM on two of the defect's structures and on the perfect cell, with the atoms held. Those are the states that were stable in r²SCAN or might become so, and the hybrid hasn't tested any other charge. The valence-band top is the perfect cell's highest level, moved by DD-RSH-CAM's own step from its k-point to the true top, and the gap of 1.1 eV is DD-RSH-CAM's by our DFT code. These values leave out spin–orbit coupling, which narrows the ground state's gap by 0.73 eV. The step from the perfect cell's highest filled level to the valence-band top is 0.24 eV, by two DD-RSH-CAM runs in our DFT code on r²SCAN+rVV10's structures: the perfect supercell at its one k-point, and the crystal's own cell on a k-mesh. Having only one k-point shifts that level, usually downwards through the exact exchange, and counting the step from it cancels that error. DD-RSH-CAM's share of exact exchange falls from 100% at short range to 7% at long range, which is the inverse of the crystal's electronic permittivity, and is half way between at 0.4 Å.", "As the Fermi level rises through the gap, the defect's charge goes from +2 to 0. A charge between +2 and 0 may be stable too. No negative state was found to be stable in the gap.", "Counting from the valence-band top, the study from r²SCAN+rVV10's energies, in HSE06's gap of 1.2 eV, has no level in the gap.", "At a charge of 0, it has 3 Bi at 2.71 Å, where Te had 3 Bi at 3.00 Å, and lies 0.5 Å off the site. At a charge of +2, it has 3 Bi at 2.66 to 2.72 Å, where Te had 3 Bi at 3.00 Å, and lies 0.5 Å off the site, and 2 S atoms have moved 1.1 to 1.2 Å towards the defect's site, and two S have formed a bond of 2.08 Å.", "That near the valence-band top, and at so high a charge, (+2/0) may not lie in the gap at all, given the error of the correction for the cell's size.", "With two or more holes, this defect may have a lower structure than the search found, since the atoms around it can then bond or move in more ways than were tried. So the values that this is likeliest to change aren't given, and the others are for the structures that were found."]}, "run_times": {"this_property": ["Our DFT code, r²SCAN DFPT permittivity and Born charges with their ground state (5 atoms, 200 k-points, 675-point k-mesh for the density and further k-points of its own for the field's response): 26 s on 16 vCPUs (AMD EPYC).", "Our DFT code, RPA@r²SCAN dielectric matrix at one q-point with its ground state (5 atoms, 4 k-points, 1,292 empty bands, 150 eV screening cutoff): 6 s on 16 vCPUs (AMD EPYC).", "Our DFT code, DD-RSH-CAM single point (5 atoms, 121 k-points): 53 s on 16 vCPUs (Intel Xeon).", "Our DFT code, DD-RSH-CAM's screened stand-in single point with band energies (5 atoms, 121 k-points, bands at 4 k-points): 67 s on 16 vCPUs (AMD EPYC).", "Our DFT code, r²SCAN single point, 2 runs (5 atoms): 4 s (100 k-points) and 9 s (338 k-points) on 4 vCPUs.", "Our DFT code, r²SCAN single point with band energies, 3 runs (5 atoms): from 5 s (200 k-points, bands at 7 k-points) to 20 s (200 k-points, bands at 104 k-points) on 4 vCPUs (Intel Xeon), summing to 31 s.", "Our DFT code, HSE06 single point with band energies (5 atoms, 121 k-points, bands at 4 k-points): 70 s on 16 vCPUs (Intel Xeon).", "Our DFT code, r²SCAN DFPT Γ-point phonons, permittivity and Born charges with their ground state (5 atoms, 200 k-points, 675-point k-mesh for the density and further k-points of its own for the field's response): 1.7 min on 4 vCPUs (AMD EPYC).", "pydefect, finite-size charge corrections, 15 runs: 2 to 4 s each on 4 vCPUs (AMD EPYC), summing to 34 s.", "Our DFT code, DD-RSH-CAM single point of the perfect supercell for the step to the valence-band top (50 atoms, 1 k-point): 23 s on 16 vCPUs (Intel Xeon).", "Our DFT code, DD-RSH-CAM single point with band edges for the step to the valence-band top (5 atoms, 147 k-points): 15 s on 16 vCPUs (Intel Xeon).", "Its runs, timed or not, include those on the perfect crystal, and the semilocal search for the defect's structures."]}}